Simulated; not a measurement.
{"material": "amorphous SiO₂/largely crystalline HfO₂ with an oxide layer of Pa", "family": "dipole layers between amorphous silica and largely crystalline hafnia", "design": {"dopant": "Pa", "codopant": null, "share": 50}, "added_cations_1e14_per_cm2": {"Pa": 7.26}, "method": "Learned potentials made this structure. NEP89 quenched the two films, and PET-MAD relaxed them, and then, with every mass set to 25 u, melted the middle of the stack at 5000 K, held it at 3200 K for 4.5 ps, cooled it to 1400 K in 9 ps and then to 100 K, and relaxed it. r²SCAN at 500 eV (PAW, Γ point, dipole correction) then relaxed it for up to 12 steps, towards 0.12 eV/Å. Atoms tagged 0 stayed where the potentials put them, and those tagged 2 moved as one body. The undoped stacks' and crystalline oxides' values were calculated beforehand in the DFT code, with the same PAW files. A threshold shift is the vacuum step of a blank, which is the same stack with a layer of HfO₂, less this stack's.", "check_against_measurements": "This method missed its check: for six elements, differences between mean shifts were 0.32 V off, where 0.25 was allowed and predicting no change gives 0.44. That supports a large change's direction, and not its size. The other quantities are unchecked. No measured shift was compared for Pa.", "limits": "There is no silicon channel, gate metal or fixed charge, and the layer was put at the interface by hand. The potentials have no explicit long-range electrostatics. PET-MAD's energies favour large dipoles more than r²SCAN's do, so it probably exaggerates differences between layers. The slab's free faces can set its gap. The melt's height is fixed by an assumed volume for each oxide, which the added thickness mostly repeats.", "note": "This is one small glass. Its step scatters from glass to glass by 0.6 to 1.2 V, depending on the layer, so only the mean of many is a prediction. A state's shares are as the DFT code divides it among the atoms, and another division would give other shares.", "zero_of_the_shifts": "The blank only adds HfO₂ to HfO₂, which should shift nothing, yet its vacuum step lies 0.26 ± 0.05 V from that of the stack with no layer, for an unknown cause. So the zero of these shifts is unsure by about that much, and those from the blank were mostly more negative than the measured ones.", "threshold_shift_of_all_cells_V": {"mean": -0.263, "standard_error": 0.056, "cells": 127, "mean_from_the_stack_with_no_layer": 0.001}, "r2SCAN": {"vacuum_step_hafnia_less_silica_eV": -1.512, "slab_gap_eV": 3.107, "highest_filled_state_shares": {"O": 0.87, "Si": 0.0, "Hf": 0.01, "Pa": 0.12}, "lowest_empty_state_shares": {"O": 0.13, "Si": 0.0, "Hf": 0.01, "Pa": 0.86}, "threshold_shift_V": -0.047, "largest_force_left_eV_per_angstrom": 0.072, "dopants": {"Pa": {"effective_coordination_number": 5.58, "oxygen_bond_angstrom": 2.177, "share_of_its_oxygens_on_Si": 0.39, "share_of_its_oxygens_on_Hf": 0.39}}, "Si_O_Si_bridges": 40, "oxygens_on_one_Si": 16, "O_O_bonds": 0}, "structure_from_the_learned_potentials": {"cell_angstrom": [10.5, 10.5, 30.0], "elements": "O O Si O O O O Si Si O O Si O O O Si O O Si Si Si O O Si O O O Si O O Si Si O O O O O Si Si O O O Si Si O O Si O O Si O O O O O O O O O Si O Si Si O O O O Si Si O O Si O Hf O Hf O Hf Hf O O Hf Hf O O O O Hf O O O O O O O Hf O Hf O Hf O Hf O O Hf O O Hf O O O Hf O Hf O O O O O Hf O O O Hf O O O O Hf Hf O Hf Hf Hf O O O Hf O O O O O Hf O O O O O O O O O Pa Pa Pa O Pa O O Pa O O O O Pa O O O O Pa Pa", "tags": "0111010001010011100100100000110011000100101011101110101000011010111101111122111211212222112221121111121221112222222211111211121212211212222112221111111111111111111111111111", "positions_angstrom": [[2.293, 9.936, 7.315], [7.673, 0.458, 10.185], [1.781, 6.147, 17.294], [1.983, 5.179, 11.832], [10.026, 10.475, 7.52], [5.93, 8.487, 12.416], [7.614, 9.796, 6.211], [3.198, 8.731, 6.72], [0.568, 2.601, 8.788], [9.958, 4.426, 12.1], [9.346, 1.275, 5.423], [5.609, 2.192, 14.099], [1.461, 1.271, 8.796], [9.196, 4.045, 5.554], [0.824, 0.237, 13.423], [5.162, 5.519, 9.437], [0.829, 10.442, 16.283], [6.15, 9.936, 8.367], [1.002, 10.329, 8.214], [6.58, 3.887, 11.741], [3.392, 6.002, 7.597], [3.493, 7.612, 7.873], [5.557, 3.083, 12.735], [0.441, 7.893, 5.92], [5.853, 1.203, 6.405], [0.282, 7.858, 7.562], [1.754, 5.787, 7.663], [6.083, 5.442, 6.862], [4.654, 6.872, 10.128], [7.708, 8.72, 14.203], [0.398, 6.431, 8.372], [9.341, 2.633, 6.344], [5.72, 4.495, 10.517], [1.312, 2.663, 12.316], [2.081, 8.043, 5.648], [0.166, 2.857, 7.246], [4.703, 9.292, 6.239], [0.916, 4.008, 11.488], [6.062, 10.117, 6.75], [10.09, 9.16, 5.339], [9.484, 6.33, 13.859], [6.029, 2.026, 8.866], [0.194, 6.894, 14.794], [9.2, 10.286, 6.115], [0.911, 9.412, 9.589], [1.053, 3.784, 9.839], [0.51, 8.275, 10.674], [9.614, 5.577, 7.776], [9.932, 8.665, 11.784], [1.015, 1.852, 13.684], [9.719, 2.114, 9.67], [6.267, 6.156, 8.305], [6.045, 9.562, 16.539], [4.55, 5.86, 6.395], [3.121, 5.548, 16.631], [10.116, 6.56, 5.408], [7.469, 5.895, 6.089], [5.995, 3.833, 6.866], [8.076, 2.392, 7.323], [6.195, 0.544, 9.552], [1.91, 7.813, 11.417], [9.087, 5.544, 6.2], [8.628, 1.638, 10.769], [3.85, 4.76, 8.566], [5.021, 0.118, 10.542], [9.878, 0.66, 18.551], [0.541, 6.124, 16.193], [8.874, 4.975, 13.203], [6.465, 2.39, 7.348], [7.438, 5.121, 12.423], [0.191, 6.832, 9.903], [2.314, 6.608, 12.497], [8.477, 4.164, 14.536], [8.475, 0.398, 20.414], [4.803, 0.59, 22.652], [8.295, 1.852, 24.231], [1.805, 7.693, 17.882], [1.194, 6.082, 20.51], [3.215, 3.349, 19.466], [6.541, 3.003, 24.659], [3.068, 1.874, 20.818], [6.409, 8.282, 18.078], [10.041, 4.438, 23.128], [10.144, 9.866, 21.009], [4.802, 5.84, 22.646], [10.048, 0.562, 24.605], [1.292, 0.596, 22.647], [4.797, 7.1, 24.228], [4.715, 4.79, 18.953], [8.334, 7.84, 17.238], [10.051, 8.253, 24.658], [8.298, 8.568, 22.844], [4.8, 8.567, 22.839], [5.106, 2.23, 19.354], [3.852, 6.984, 12.684], [4.796, 1.852, 24.231], [9.954, 2.993, 17.344], [4.788, 6.192, 20.398], [4.614, 7.509, 18.818], [6.594, 3.705, 19.116], [3.925, 8.409, 15.026], [1.293, 1.853, 24.229], [3.03, 4.726, 20.974], [1.292, 3.32, 22.838], [1.294, 7.103, 24.224], [3.104, 9.832, 20.985], [8.846, 0.225, 15.718], [9.755, 3.193, 19.443], [6.552, 0.562, 24.602], [4.795, 3.314, 22.836], [3.044, 5.81, 24.59], [10.048, 9.69, 23.131], [8.291, 5.846, 22.647], [3.044, 4.433, 23.125], [8.292, 3.319, 22.84], [1.287, 5.843, 22.644], [7.9, 2.279, 19.744], [6.739, 7.142, 19.998], [6.453, 4.744, 20.956], [5.04, 4.993, 16.321], [6.554, 10.293, 21.059], [3.045, 8.25, 24.656], [1.275, 2.578, 19.25], [4.742, 0.605, 20.573], [10.172, 4.626, 20.971], [6.546, 5.811, 24.604], [10.047, 7.138, 20.188], [6.545, 8.252, 24.661], [3.036, 8.758, 19.127], [6.551, 9.686, 23.133], [8.303, 0.595, 22.649], [1.21, 0.812, 20.552], [8.374, 6.133, 20.545], [6.544, 4.437, 23.13], [7.168, 1.721, 14.276], [10.043, 3.004, 24.658], [3.045, 0.561, 24.598], [8.297, 7.1, 24.232], [3.044, 3.002, 24.656], [2.859, 7.245, 20.542], [7.844, 9.639, 18.876], [1.297, 8.57, 22.834], [10.042, 5.812, 24.6], [3.048, 9.686, 23.131], [4.813, 0.782, 14.384], [5.372, 5.611, 14.466], [1.866, 10.448, 18.815], [10.337, 2.339, 14.654], [2.286, 1.806, 14.718], [7.038, 1.604, 17.31], [4.777, 10.011, 18.857], [3.235, 2.645, 17.506], [9.171, 1.012, 12.159], [2.87, 10.066, 14.514], [9.243, 9.86, 13.565], [5.18, 0.947, 16.933], [3.24, 9.939, 12.506], [8.462, 2.49, 15.8], [5.909, 6.866, 16.584], [10.026, 1.875, 20.933], [4.304, 8.668, 11.198], [6.653, 4.182, 17.218], [8.416, 4.767, 19.12], [10.368, 8.456, 15.046], [1.539, 6.826, 13.882], [5.826, 7.596, 14.424], [5.141, 3.029, 15.424], [3.317, 0.101, 16.613], [1.486, 5.208, 18.659], [7.674, 2.891, 11.132], [9.527, 9.413, 17.389], [1.435, 1.626, 17.084]]}, "structure_after_r2SCAN": {"cell_angstrom": [10.5, 10.5, 30.0], "elements": "O O Si O O O O Si Si O O Si O O O Si O O Si Si Si O O Si O O O Si O O Si Si O O O O O Si Si O O O Si Si O O Si O O Si O O O O O O O O O Si O Si Si O O O O Si Si O O Si O Hf O Hf O Hf Hf O O Hf Hf O O O O Hf O O O O O O O Hf O Hf O Hf O Hf O O Hf O O Hf O O O Hf O Hf O O O O O Hf O O O Hf O O O O Hf Hf O Hf Hf Hf O O O Hf O O O O O Hf O O O O O O O O O Pa Pa Pa O Pa O O Pa O O O O Pa O O O O Pa Pa", "tags": "0111010001010011100100100000110011000100101011101110101000011010111101111122111211212222112221121111121221112222222211111211121212211212222112221111111111111111111111111111", "positions_angstrom": [[2.293, 9.936, 7.315], [7.709, 0.517, 10.18], [2.363, 6.408, 17.182], [2.346, 5.172, 11.581], [10.026, 10.475, 7.52], [6.072, 8.743, 12.58], [7.614, 9.796, 6.211], [3.198, 8.731, 6.72], [0.568, 2.601, 8.788], [10.278, 4.62, 12.063], [9.346, 1.275, 5.423], [5.956, 2.359, 14.048], [1.461, 1.271, 8.796], [9.196, 4.045, 5.554], [1.099, 0.451, 13.413], [5.172, 5.528, 9.426], [1.448, 10.542, 16.167], [6.15, 9.936, 8.367], [1.002, 10.329, 8.214], [6.851, 4.085, 11.659], [3.392, 6.002, 7.597], [3.493, 7.612, 7.873], [5.931, 3.273, 12.733], [0.441, 7.893, 5.92], [5.853, 1.203, 6.405], [0.282, 7.858, 7.562], [1.754, 5.787, 7.663], [6.083, 5.442, 6.862], [4.673, 6.888, 10.098], [8.186, 8.678, 14.108], [0.398, 6.431, 8.372], [9.341, 2.633, 6.344], [5.848, 4.561, 10.493], [1.569, 2.766, 12.217], [2.081, 8.043, 5.648], [0.166, 2.857, 7.246], [4.703, 9.292, 6.239], [1.158, 4.095, 11.378], [6.062, 10.117, 6.75], [10.09, 9.16, 5.339], [9.727, 6.303, 14.032], [6.029, 2.026, 8.866], [0.559, 6.935, 14.72], [9.2, 10.286, 6.115], [0.951, 9.406, 9.573], [1.107, 3.808, 9.758], [0.68, 8.246, 10.652], [9.614, 5.577, 7.776], [10.206, 8.673, 11.845], [1.314, 2.062, 13.639], [9.754, 2.103, 9.627], [6.267, 6.156, 8.305], [6.5, 9.666, 16.301], [4.55, 5.86, 6.395], [3.703, 5.82, 16.523], [10.116, 6.56, 5.408], [7.469, 5.895, 6.089], [5.995, 3.833, 6.866], [8.076, 2.392, 7.323], [6.233, 0.563, 9.539], [2.128, 7.781, 11.286], [9.087, 5.544, 6.2], [8.697, 1.674, 10.746], [3.85, 4.76, 8.566], [5.093, 0.136, 10.563], [10.634, 0.866, 18.336], [1.057, 6.349, 16.171], [9.119, 5.102, 13.111], [6.465, 2.39, 7.348], [7.76, 5.341, 12.214], [0.247, 6.827, 9.914], [2.589, 6.571, 12.339], [8.577, 4.089, 14.242], [9.195, 0.734, 20.181], [5.537, 0.95, 22.45], [9.029, 2.212, 24.029], [2.403, 7.944, 17.807], [1.872, 6.466, 20.331], [3.914, 3.641, 19.266], [7.275, 3.363, 24.458], [3.76, 2.205, 20.641], [7.073, 8.564, 17.954], [10.775, 4.797, 22.927], [10.864, 10.219, 20.819], [5.536, 6.2, 22.444], [10.782, 0.921, 24.403], [2.026, 0.955, 22.446], [5.531, 7.459, 24.026], [5.437, 5.099, 18.679], [8.929, 8.022, 17.127], [10.785, 8.612, 24.456], [9.032, 8.928, 22.643], [5.534, 8.926, 22.638], [5.812, 2.588, 19.25], [4.086, 7.023, 12.629], [5.53, 2.212, 24.029], [10.565, 3.213, 17.201], [5.458, 6.481, 20.21], [5.264, 7.832, 18.687], [7.306, 4.009, 18.915], [4.177, 8.582, 14.98], [2.027, 2.212, 24.028], [3.789, 5.07, 20.752], [2.026, 3.679, 22.636], [2.028, 7.463, 24.023], [3.834, 10.164, 20.793], [9.412, 0.306, 15.669], [10.474, 3.604, 19.26], [7.286, 0.921, 24.401], [5.529, 3.674, 22.634], [3.778, 6.17, 24.388], [10.782, 10.049, 22.93], [9.025, 6.205, 22.446], [3.778, 4.793, 22.924], [9.026, 3.678, 22.638], [2.021, 6.203, 22.443], [8.644, 2.614, 19.476], [7.41, 7.482, 19.836], [7.162, 5.073, 20.743], [5.63, 5.198, 16.235], [7.284, 10.654, 20.841], [3.779, 8.61, 24.454], [1.951, 2.896, 19.063], [5.456, 0.943, 20.388], [10.86, 5.009, 20.793], [7.28, 6.17, 24.402], [10.722, 7.503, 19.982], [7.279, 8.611, 24.46], [3.708, 9.076, 18.971], [7.285, 10.045, 22.932], [9.037, 0.954, 22.447], [1.904, 1.158, 20.39], [9.06, 6.48, 20.345], [7.278, 4.796, 22.928], [7.41, 1.714, 14.476], [10.777, 3.364, 24.456], [3.779, 0.92, 24.396], [9.031, 7.46, 24.03], [3.778, 3.361, 24.454], [3.536, 7.593, 20.396], [8.555, 9.924, 18.67], [2.031, 8.929, 22.632], [10.776, 6.171, 24.398], [3.782, 10.045, 22.929], [5.034, 1.012, 14.204], [5.902, 5.918, 14.454], [2.564, 10.783, 18.67], [10.622, 2.604, 14.546], [2.581, 2.041, 14.676], [7.519, 1.737, 17.236], [5.456, 10.344, 18.664], [3.881, 2.773, 17.394], [9.292, 1.062, 12.117], [3.15, 10.257, 14.445], [9.605, 9.965, 13.519], [5.673, 1.164, 16.744], [3.303, 9.866, 12.467], [8.864, 2.703, 15.773], [6.513, 7.048, 16.595], [10.714, 2.229, 20.712], [4.524, 8.674, 11.249], [7.404, 4.316, 16.952], [9.095, 5.132, 18.905], [10.879, 8.543, 14.876], [1.754, 6.608, 13.696], [6.208, 7.971, 14.583], [5.552, 3.232, 15.372], [3.836, 0.339, 16.478], [2.085, 5.469, 18.543], [7.877, 3.02, 11.064], [10.225, 9.53, 17.238], [1.951, 1.826, 17.033]]}, "run_times": ["melt and quench of 2 cells with the learned potential PET-MAD, 64 runs (172 atoms): 2,159 to 5,336 s each on 4 vCPUs (AMD EPYC, Intel Xeon).", "r²SCAN relaxation, 128 runs (172 atoms): 265 to 5,356 s each on 16 vCPUs (AMD EPYC, Intel Xeon).", "HSE06 single point, 4 runs (172 atoms): 489 to 1,378 s each on 16 vCPUs (AMD EPYC, Intel Xeon)."]}